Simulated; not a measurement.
{"formula": "LiAcOBr2", "space_group": "P4/nmm", "property": "band gap", "method": {"name": "HSE06, without phonons or spin–orbit coupling, but for the values that name the coupling", "program": "dft", "known_error": "In our tests on crystals other than halides to which it gave 4 to 6 eV, HSE06 missed 14 measured band gaps by 0.4 eV on average, nearly always too narrow, and 28 edges of absorption by as much, either way."}, "notes": ["The change that spin–orbit coupling makes to the gap is from HSE06 made self-consistent with it."], "values": {"band_gap_eV": 5.29, "gap_type": "direct", "valence_top_at": "Γ", "conduction_bottom_at": "Γ", "least_direct_gap_eV": 5.29, "band_gap_with_spin_orbit_eV": 5.11, "least_direct_gap_with_spin_orbit_eV": 5.11}, "structure": {"origin_choice": 2, "cell": {"a": 4.229, "c": 13.166}, "sites": [["Li", "2c", 0.25, 0.25, 0.4123], ["Ac", "2c", 0.25, 0.25, 0.9025], ["O", "2a", 0.75, 0.25, 0], ["Br", "2c", 0.25, 0.25, 0.2129], ["Br", "2c", 0.25, 0.25, 0.6046]], "relaxed_in": "r²SCAN", "starting_structure": "a calculated one from the Alexandria database"}, "ground_state": {"method": "r²SCAN", "program": "dft", "energy_above_hull_meV_per_atom": 33, "band_gap_eV": 4.65, "band_gap_with_spin_orbit_eV": 4.49, "magnetic_order": "none"}, "run_times": {"this_property": ["HSE06 single point with band energies (10 atoms, 36 k-points, bands at 2 k-points): 10 s on 16 vCPUs (AMD EPYC).", "HSE06 single point (10 atoms, 16 k-points): 7 s on 16 vCPUs (Intel Xeon).", "HSE06+SOC single point (10 atoms, 16 k-points): 70 s on 16 vCPUs (AMD EPYC).", "Together these used 23 vCPU-minutes."]}}